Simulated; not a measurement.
{"formula": "SrCu3Al2", "space_group": "Cmcm", "property": "Bader charges", "method": {"name": "r²SCAN, with Bader's analysis of the density", "program": "our DFT code", "known_error": "In our tests on over 100 crystals, our DFT code's and VASP's mean charges of an element differed by 0.01 e in the median, and by about 0.3 e at most, in perchlorates, where our DFT code's match a calculation with all the electrons."}, "notes": ["Sites are numbered by element in the order of the structure's list, and are given only where an element's atoms differ by 0.05 e or more.", "A Bader charge is not an oxidation state: in a salt it's usually smaller, and in an alloy it also counts how the atoms share the space.", "Our own script averages the atoms' charges, and gives any maximum of the density on a bond between two like atoms of a non-metal or metalloid to those atoms.", "Electrons between the atoms, as in an electride, count as an atom's unless the density has a maximum there."], "values": {"mean_charges_e": {"Sr": 1.37, "Cu": -1.29, "Al": 1.25}, "charges_of_unlike_sites_e": {"Cu1": -1.15, "Cu2": -1.36}, "mean_basin_volumes_Å3": {"Sr": 19.7, "Cu": 22.1, "Al": 10.7}}, "structure": {"cell": {"a": 10.137, "b": 8.082, "c": 5.237}, "sites": [["Sr", "4c", 0, 0.1804, 0.25], ["Cu", "4c", 0, 0.5765, 0.25], ["Cu", "8g", 0.1954, 0.7696, 0.25], ["Al", "8e", 0.2952, 0, 0]], "relaxed_in": "r²SCAN", "starting_structure": "a calculated one from the Alexandria database"}, "ground_state": {"method": "r²SCAN", "program": "our DFT code", "energy_above_hull_meV_per_atom": 29, "magnetic_order": "none"}, "run_times": {"this_property": ["Our DFT code, r²SCAN single point with Bader charges (12 atoms, 448 k-points): 15 s on 16 vCPUs (AMD EPYC)."]}}